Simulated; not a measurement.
{"formula": "TlCl", "space_group": "Pm-3m", "property": "an insulator's band gap by Slater's half-occupation idea, a semilocal stand-in for GW", "method": {"name": "the DFT-1/2 method, starting from the crystal as relaxed in r²SCAN+rVV10", "program": "VASP 6.6.1; Quantum ESPRESSO 7.5 for the free atoms' tabulated potentials", "run_in": "PBEsol-1/2", "in_general": "Ferreira, Marques and Teles's method (2008) adds to PBEsol the change in an atom's potential on losing half an electron, cut off to give the widest gap. It is self-consistent, without spin–orbit coupling. Against Tran and Blaha's measured gaps (2017), ours average 0.3 eV too wide for 32 semiconductors (at worst 1.0), and too narrow for five wide-gap oxides (0.5), seven wide-gap halides (1.0), and copper(I) oxide and halides (0.9). Quantum ESPRESSO's atomic code gives that change in the potential, and VASP the levels. Our own scripts trim the change, add it to the PAW data, choose the shells and radii, and find the band edges.", "caveats": ["Its base functional and its rule for d shells were kept here partly because the alternatives overshot measured gaps further, and this crystal may have been among those compared."]}, "structure": {"cell": {"a": 3.794}, "sites": [["Tl", "1a", 0, 0, 0], ["Cl", "1b", 0.5, 0.5, 0.5]], "relaxed_in": "r²SCAN+rVV10", "starting_structure": "a measured one from the Crystallography Open Database"}, "values": {"band_gap_in_PBEsol-1/2_in_eV": 3.77, "excess_of_the_least_direct_gap_over_the_band_gap_in_PBEsol-1/2_in_eV": 0}, "notes_on_the_results": {"notes": ["Band gap in PBEsol-1/2, by VASP, on the structure that r²SCAN+rVV10 gave: 3.77 eV, direct, at X.", "In plain PBEsol, the valence top's projection on the atoms' orbitals is 61% Cl p and 39% Tl s. Half an electron was taken from each of Cl 3p and Tl 6s.", "The radii were scanned on a coarser k-mesh, where plain PBEsol gives a gap of 1.86 eV. With Cl 3p's potential cut off at 1.53, 1.79 and 2.10 Å, the gap is 3.58, 3.77 and 3.61 eV, against 2.21 without it, so 1.81 Å was taken, at the peak of a curve through those. With Tl 6s's potential cut off at 1.22, 1.43 and 1.67 Å, the gap is 3.66, 3.77 and 3.65 eV, against 3.24 without it, so 1.42 Å was taken, at the peak of a curve through those.", "With the correction, the projection is 54% Cl p and 46% Tl s at the valence top, and 79% Tl p and 19% Cl s at the conduction bottom. Spin–orbit coupling, which is left out, would lower a bottom of Tl p and narrow the gap.", "Band gap in r²SCAN+rVV10 itself, by our DFT code in the ground state: 2.36 eV, direct, at X."]}, "run_times": {"this_calculation": ["VASP, PBEsol-1/2 ground state and band-edge search, with the coarser runs that choose the correction (2 atoms, 256 k-points): 80 s on 16 vCPUs (AMD EPYC)."]}}